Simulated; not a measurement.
{"formula": "Nb5GeB2", "space_group": "I4/mcm", "property": "orbital make-up of the electronic states", "method": {"name": "r²SCAN, with Löwdin's projections of the states", "program": "our DFT code", "known_error": "In our tests on 61 crystals, our DFT code and VASP agreed within 0.05 eV on a centre and 1 point on a share nine times in ten, but another choice of orbitals often changes a share by 10 to 60% of itself, and typically moves a centre by 0.1 eV, or by 0.3 for an early metal's d and 0.7 for a metal's p."}, "notes": ["Our DFT code projects the states on free atoms' orbitals, made orthogonal by Löwdin's method, and our own script averages over energy, so counts and shares are approximate.", "A shell's centre is the mean energy of the middle 80% of its filled states, over all its element's atoms, and its marks are the means around their 10% and 90% points. Its count includes its share of the bonds, so a formally empty shell has one too.", "Energies are from the Fermi level, and states are counted down to −17 eV. A shell may have gaps between its marks, so its centre is a mean and needn't be a level. Weight in a distant band can pull a mark far out, and the centre too.", "Densities of states are of both spins, and are converged to about 5%, except beside narrow peaks and in dips. Those at the Fermi level are averaged over about 0.1 eV, so beside a steep edge they take in its tail.", "The rest of the states lies in shells that aren't named, such as most elements' outer s, or in no orbital, as between the atoms. Most metals' empty p shells aren't projected on, so their neighbours' counts and shares take in part of that weight."], "structure": {"cell": {"a": 6.278, "c": 11.706}, "sites": [["Nb", "4c", 0, 0, 0], ["Nb", "16l", 0.1683, 0.6683, 0.1359], ["Ge", "4a", 0, 0, 0.25], ["B", "8h", 0.386, 0.886, 0]], "relaxed_in": "r²SCAN", "starting_structure": "a calculated one, made by putting other elements into a structure from the Materials Project or the Crystallography Open Database and relaxing it with the learned potential PET-OMat"}, "values": {"filled_shells": {"Nb 4d": {"electrons_per_atom": 4.1, "centre_eV": -2.19, "lower_mark_eV": -5.6, "upper_mark_eV": -0.6}, "Ge 4s": {"electrons_per_atom": 1.2, "centre_eV": -9.38, "lower_mark_eV": -10.0, "upper_mark_eV": -6.1}, "Ge 4p": {"electrons_per_atom": 2.9, "centre_eV": -3.25, "lower_mark_eV": -4.9, "upper_mark_eV": -1.5}, "B 2p": {"electrons_per_atom": 2.5, "centre_eV": -3.1, "lower_mark_eV": -5.8, "upper_mark_eV": -1.2}}, "states_at_the_fermi_level_per_eV_per_atom": 0.37, "mean_states_per_eV_per_atom_in_ranges_from_the_fermi_level": {"−1.5 to 0 eV": 0.81, "−0.3 to 0 eV": 0.5, "0 to 0.3 eV": 0.26, "0 to 1.5 eV": 0.35}, "shares_at_the_fermi_level_percent": {"Nb 4d": 84, "B 2p": 6, "Ge 4p": 2, "the rest": 7}, "states_at_the_fermi_level_per_eV_per_atom_of_its_element": {"Nb 4d": 0.5, "Ge 4s": 0.012, "Ge 4p": 0.051, "B 2p": 0.096}}, "ground_state": {"method": "r²SCAN", "program": "our DFT code", "energy_above_hull_meV_per_atom": 0, "magnetic_order": "none"}, "notes_on_the_results": {"notes": ["Within 1.5 eV of the Fermi level the density of states, per eV and atom and averaged over about 0.1 eV, is highest (1.45) at the lower end of that range. Within 1.5 eV of the Fermi level it is lowest (0.16) at +0.35 eV."]}, "run_times": {"this_property": ["Our DFT code, r²SCAN single point with density of states (16 atoms, 7×7×7 k-mesh, 12×12×12 k-mesh for the density of states): 27 s on 16 vCPUs (AMD EPYC)."]}}